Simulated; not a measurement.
{"formula": "AgGa8Al6", "space_group": "P-3", "property": "Bader charges", "method": {"name": "r²SCAN, with Bader's analysis of the density", "program": "our DFT code", "known_error": "In our tests on over 100 crystals, our DFT code's and VASP's mean charges of an element differed by 0.01 e in the median, and by about 0.3 e at most, in perchlorates, where our DFT code's match a calculation with all the electrons."}, "notes": ["Sites are numbered by element in the order of the structure's list, and are given only where an element's atoms differ by 0.05 e or more.", "A Bader charge is not an oxidation state: in a salt it's usually smaller, and in an alloy it also counts how the atoms share the space.", "Our own script averages the atoms' charges, and gives any maximum of the density on a bond between two like atoms of a non-metal or metalloid to those atoms.", "Electrons between the atoms, as in an electride, count as an atom's unless the density has a maximum there."], "structure": {"cell": {"a": 7.071, "c": 6.268}, "sites": [["Ag", "1a", 0, 0, 0], ["Ga", "2d", "1/3", "2/3", 0.1098], ["Ga", "6g", 0.0247, 0.3441, 0.394], ["Al", "6g", 0.0527, 0.3708, 0.8321]], "relaxed_in": "r²SCAN", "starting_structure": "a calculated one from the Alexandria database"}, "values": {"mean_charges_e": {"Ag": -1.37, "Ga": -0.64, "Al": 1.08}, "charges_of_unlike_sites_e": {"Ga1": -1.34, "Ga2": -0.41}, "mean_basin_volumes_Å3": {"Ag": 25.9, "Ga": 21.5, "Al": 12.2}}, "ground_state": {"method": "r²SCAN", "program": "our DFT code", "energy_above_hull_meV_per_atom": 122, "magnetic_order": "none"}, "run_times": {"this_property": ["Our DFT code, r²SCAN single point with Bader charges (15 atoms, 392 k-points): 13 s on 16 vCPUs (AMD EPYC)."]}}